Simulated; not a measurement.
{"formula": "AcPdPt2Ga2", "space_group": "P-3m1", "property": "Bader charges", "method": {"name": "r²SCAN, with Bader's analysis of the density", "program": "our DFT code", "known_error": "In our tests on over 100 crystals, our DFT code's and VASP's mean charges of an element differed by 0.01 e in the median, and by about 0.3 e at most, in perchlorates, where our DFT code's match a calculation with all the electrons."}, "notes": ["A Bader charge is not an oxidation state: in a salt it's usually smaller, and in an alloy it also counts how the atoms share the space.", "Our own script averages the atoms' charges, and gives any maximum of the density on a bond between two like atoms of a non-metal or metalloid to those atoms.", "Electrons between the atoms, as in an electride, count as an atom's unless the density has a maximum there.", "The values leave out spin–orbit coupling."], "values": {"mean_charges_e": {"Ac": 1.81, "Pd": -0.27, "Pt": -1.34, "Ga": 0.57}, "mean_basin_volumes_Å3": {"Ac": 24.6, "Pd": 16.7, "Pt": 24.7, "Ga": 13.4}}, "structure": {"cell": {"a": 4.357, "c": 7.149}, "sites": [["Ac", "1a", 0, 0, 0], ["Pd", "1b", 0, 0, 0.5], ["Pt", "2d", "1/3", "2/3", 0.2931], ["Ga", "2d", "1/3", "2/3", 0.6587]], "relaxed_in": "r²SCAN", "starting_structure": "a calculated one from the Alexandria database"}, "ground_state": {"method": "r²SCAN", "program": "our DFT code", "energy_above_hull_meV_per_atom": 0, "magnetic_order": "none"}, "run_times": {"this_property": ["Our DFT code, r²SCAN single point with Bader charges (6 atoms, 972 k-points): 43 s on 4 vCPUs (Intel Xeon)."]}}